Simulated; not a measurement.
{"formula": "Zn2Ga3", "space_group": "C2/m", "property": "relaxed structure and formation energy", "method": {"name": "r²SCAN", "program": "dft", "known_error": "On alloys and other crystals with few anions or none in our tests, it missed measured formation enthalpies by 0.05 eV per atom and volumes by 1.5% on average. Its competing phases and elements may have used any of our builds. Put on one zero, their energies agreed within 0.13 meV per atom in nine of ten, but about one magnetic run in fifty ended in another state."}, "notes": ["A learned potential took the relaxation's first steps, and DFT finished it. No distortion of lower symmetry was looked for, except any that an order of spins or orbitals brings, so the crystal may be unstable against one.", "The hull is built from a list of measured and predicted phases of these elements, in the same method. Most of those were relaxed by a learned potential and then loosely by DFT, which in a few left the potential's cell as it was.", "The states at the Fermi level are averaged over about 0.1 eV.", "A label such as Ga1 counts that element's sites, in the structure's order.", "The formation energy is relative to hcp Zn and α-Ga."], "caution": "Some of these results are doubtful; see the notes after them.", "structure": {"cell": {"a": 10.189, "b": 2.651, "c": 7.417, "beta": 124.77}, "sites": [["Zn", "4i", 0.205, 0, 0.8127], ["Ga", "2a", 0, 0, 0], ["Ga", "4i", 0.4023, 0, 0.5872]], "relaxed_in": "r²SCAN", "before_relaxation": {"source": "a calculated one from the Alexandria database", "space_group": "C2/m", "cell": {"a": 9.694, "b": 2.903, "c": 6.839, "beta": 116.76}, "sites": [["Zn", "4i", 0.2055, 0, 0.8105], ["Ga", "2a", 0, 0, 0], ["Ga", "4i", 0.3979, 0, 0.5918]]}}, "values": {"formation_energy_eV_per_atom": 0.112, "energy_above_hull_meV_per_atom": 112, "cohesive_energy_eV_per_atom": 2.18, "band_gap_eV": 0.0, "states_at_fermi_level_per_eV_per_atom": 0.33, "unenhanced_sommerfeld_coefficient_mJ_per_K2_per_mol_of_atoms": 0.77, "density_g_per_cm3": 6.86, "volume_Å3_per_atom": 16.46, "magnetic_order": "none", "dimensions_of_bonding": 3, "is_polar": false, "nearest_neighbours_Å": {"Ga–Ga": 2.65, "Zn–Zn": 2.65}, "neighbours": {"Zn": "4 Zn (2 at 2.65 and 2 at 2.72 Å) and 8 Ga at 2.82 to 3.27 Å [cuboctahedron]", "Ga1": "6 Ga (2 at 2.65 and 4 at 2.94 Å) and 6 Zn (4 at 2.82 and 2 at 3.10 Å) [cuboctahedron]", "Ga2": "7 Ga at 2.65 to 2.94 Å and 5 Zn (2 at 2.84, 2 at 2.86 and 1 at 3.27 Å) [cuboctahedron]"}, "lowest_mixture_of_other_formulas": [{"formula": "Ga", "share_of_atoms": 0.6}, {"formula": "Zn", "share_of_atoms": 0.4}], "energy_above_that_mixture_meV_per_atom": 112}, "notes_on_the_results": {"notes": ["In a separate calculation of its elastic constants at 0 K, a strain lowered the structure's energy, so it came out mechanically unstable. These values are for it undistorted.", "Another structure of this formula, one from Alexandria in space group C2/m too, with much the same sites, lies 11 meV per atom below the crystal. That structure has a formation energy of 0.101 eV per atom and 16.6 Å³ per atom, and is listed with 5 atoms in its primitive cell. On its own mesh of k-points, that structure's gap is zero in r²SCAN.", "No lower state came from starting with parallel spins."]}, "run_times": {"relaxation_and_ground_state": ["The learned potential PET-MAD, first guess at the structure, which DFT may not use (5 atoms): 12 s on 4 vCPUs (AMD EPYC).", "r²SCAN single point, 5 runs (5 atoms): from 7 s (108 k-points, spin-polarised) to 16 s (1,152 k-points) on 4 vCPUs (AMD EPYC), summing to 49 s.", "r²SCAN relaxation, 3 runs (5 atoms): from 10 s (480 k-points, 10 steps) to 18 s (1,152 k-points, 6 steps) on 16 vCPUs (AMD EPYC), summing to 39 s.", "r²SCAN single point with band energies (5 atoms, 540 k-points, bands at 734 k-points): 9 s on 16 vCPUs (AMD EPYC).", "Together these used 17 vCPU-minutes."]}}